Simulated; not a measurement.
{"formula": "CsBaPuCl6", "space_group": "P-31c", "property": "magnetic ground state among collinear orders", "method": {"name": "r²SCAN+U (U = 1 eV on Pu)", "program": "dft", "known_error": "Our tests don't give its error for the magnetic order of a compound of Np or Pu, and it can choose the wrong order, or give one to a crystal that really has none."}, "notes": ["The moments are spins alone, and a site's is that within a sphere whose radius is about 0.4 of its atom's shortest bond.", "The values with spin–orbit coupling rest on a further run, with no atom moved and the spins started along c. All the others leave it out. A small change in an actinide's spin doesn't show that the coupling matters little.", "The moments on plutonium are the spins alone, without the orbital moment, which opposes the spin and is usually as large or larger. The real moments on plutonium, and their order, may be quite different, or they may vanish. With five 5f electrons plutonium's real moment is about 1 μB at most, and with six it is zero, so a larger spin here doesn't mean a larger real moment.", "This is the lowest state found from nine collinear starts.", "With spin–orbit coupling a gap in r²SCAN+U is usually too narrow, so it needn't be nearer the real one than the gap without."], "caution": "Some of these results are doubtful; see the notes after them.", "structure": {"cell": {"a": 7.81, "c": 13.958}, "sites": [["Cs", "2b", 0, 0, 0], ["Ba", "2c", "1/3", "2/3", 0.25], ["Pu", "2d", "2/3", "1/3", 0.25], ["Cl", "12i", 0.0316, 0.3881, 0.6401]], "relaxed_in": "r²SCAN+U (U = 1 eV on Pu)", "starting_structure": "a calculated one from the Alexandria database"}, "values": {"magnetic_order": "ferromagnetic", "kind_of_order_is_decided_in_this_method": false, "net_moment_μB_per_formula_unit": 5.0, "magnetisation_T": 0.16, "site_moments_μB": {"Pu": 4.72}, "with_spin_orbit": {"sizes_of_spin_moments_μB": {"Pu": 4.56}, "net_spin_moment_μB_per_formula_unit": 4.86}, "without_it_on_the_same_k_points": {"sizes_of_spin_moments_μB": {"Pu": 4.72}, "net_spin_moment_μB_per_formula_unit": 5.0}}, "ground_state": {"method": "r²SCAN+U", "program": "dft", "energy_above_hull_meV_per_atom": 52}, "notes_on_the_results": {"notes": ["The magnetic order is undecided, since the lowest states are too close to rank with confidence. One of them has opposed spins and no net moment, and the values are for another. The spins lie 7.8 Å or more apart and hardly couple, so they would be paramagnetic at all but the lowest temperatures.", "An order of the f orbitals strains the crystal by up to 0.4% and shifts atoms by up to 0.04 Å, which is averaged out in the structure that is given.", "The electrons with a U may settle in several states, and this is the lowest that a search found in this cell. The orbitals with a U have less symmetry than the starting structure, and the atoms were free to follow. A run that starts from free atoms' orbitals, with high parallel spins, ends instead in a metal. That lies 58 meV per atom above the lowest state that a search of the orbitals finds, with both on a starting guess that a learned potential had relaxed and DFT hadn't."]}}